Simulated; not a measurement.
{"series": "Ions by the loss of Br from SbBrX, in the gas", "what_changes": "the ligand X", "about": "These values are gathered from the members' own records, and the series may have further members that aren't given here. A pair of members is compared in the methods that have both. The methods disagree on it if two put it in opposite orders, each by more than any stated margin, and it's otherwise too close to tell if one is within that margin. Signs are counted likewise. A percentage is null where the mean size is within the margin. Agreement between methods doesn't show that they're right.", "quantities": [{"quantity": "the threshold at 0 K of dissociative attachment, with the electron on what is lost, in eV", "methods_and_checks": ["A threshold is the least energy that an electron has to bring for the parts at rest, with no barrier or resonance calculated, and a negative one means that the step gives out energy. Single points in PySCF, in a triple-zeta basis with diffuse functions (quadruple zeta for CCSD(T)), on ωB97X-D3(BJ) structures, with a shared spin–orbit shift and, unless the value is vertical, zero-point energy. A member may never have been made. Each ion has the lowest form that any start reached. Other isomers weren't searched for, and may lie lower. Thresholds of attachment aren't checked against measurements."], "members": [{"member": "e⁻ + SbHBr → SbH + Br⁻ (X = H)", "ωB97M-V": -0.66, "PBE0-D3(BJ)": -0.57, "r²SCAN-D4": -0.63, "B2GP-PLYP-D3(BJ)": -0.62, "CCSD(T)": -0.73}, {"member": "e⁻ + SbFBr → SbF + Br⁻ (X = F)", "ωB97M-V": -0.51, "PBE0-D3(BJ)": -0.41, "r²SCAN-D4": -0.43, "B2GP-PLYP-D3(BJ)": -0.47, "CCSD(T)": -0.56}, {"member": "e⁻ + SbClBr → SbCl + Br⁻ (X = Cl)", "ωB97M-V": -0.62, "PBE0-D3(BJ)": -0.51, "r²SCAN-D4": -0.55, "B2GP-PLYP-D3(BJ)": -0.56, "CCSD(T)": -0.66}, {"member": "e⁻ + SbBr2 → SbBr + Br⁻ (X = Br)", "ωB97M-V": -0.64, "PBE0-D3(BJ)": -0.54, "r²SCAN-D4": -0.58, "B2GP-PLYP-D3(BJ)": -0.58, "CCSD(T)": -0.69}], "agreement": {"margin": 0.05, "all methods": {"on_each_member's_sign": {"agree": 4, "disagree": 0}, "on_each_pair's_order": {"agree": 3, "disagree": 0, "too_close_to_tell": 3}}, "PBE0-D3(BJ) against ωB97M-V": {"on_each_member's_sign": {"agree": 4, "disagree": 0}, "on_each_pair's_order": {"agree": 3, "disagree": 0, "too_close_to_tell": 3}, "mean_difference": 0.1, "mean_absolute_difference_as_percent_of_the_mean_size": 16.5, "mean_absolute_difference_in_changes_between_members_as_percent_of_their_mean_size": 12.8}, "r²SCAN-D4 against ωB97M-V": {"on_each_member's_sign": {"agree": 4, "disagree": 0}, "on_each_pair's_order": {"agree": 3, "disagree": 0, "too_close_to_tell": 3}, "mean_difference": 0.06, "mean_absolute_difference_as_percent_of_the_mean_size": 9.9, "mean_absolute_difference_in_changes_between_members_as_percent_of_their_mean_size": 34.0}, "B2GP-PLYP-D3(BJ) against ωB97M-V": {"on_each_member's_sign": {"agree": 4, "disagree": 0}, "on_each_pair's_order": {"agree": 3, "disagree": 0, "too_close_to_tell": 3}, "mean_difference": 0.05, "mean_absolute_difference_as_percent_of_the_mean_size": 8.2, "mean_absolute_difference_in_changes_between_members_as_percent_of_their_mean_size": 17.0}, "CCSD(T) against ωB97M-V": {"on_each_member's_sign": {"agree": 4, "disagree": 0}, "on_each_pair's_order": {"agree": 3, "disagree": 0, "too_close_to_tell": 3}, "mean_difference": -0.0525, "mean_absolute_difference_as_percent_of_the_mean_size": 8.6, "mean_absolute_difference_in_changes_between_members_as_percent_of_their_mean_size": 19.1}}}, {"quantity": "the threshold at 0 K of dissociative ionisation, in eV", "methods_and_checks": ["A threshold is the least energy that an electron has to bring for the parts at rest, with no barrier or resonance calculated, and a negative one means that the step gives out energy. Single points in PySCF, in a triple-zeta basis with diffuse functions (quadruple zeta for CCSD(T)), on ωB97X-D3(BJ) structures, with a shared spin–orbit shift and, unless the value is vertical, zero-point energy. A member may never have been made. Each ion has the lowest form that any start reached. Other isomers weren't searched for, and may lie lower. The check that follows covers only the members that are marked as within it. On 16 measured thresholds of dissociative ionisation (of halomethanes, three hydrides and three carbonyls), ωB97M-V is off by a mean of 0.25 eV (2.1%), which passes the limit of 3% that was set beforehand, as do its trends."], "members": [{"member": "e⁻ + SbHBr → SbH⁺ + Br + 2 e⁻ (X = H)", "ωB97M-V": 11.14, "PBE0-D3(BJ)": 11.4, "r²SCAN-D4": 11.55, "B2GP-PLYP-D3(BJ)": 11.2, "CCSD(T)": 11.15}, {"member": "e⁻ + SbFBr → SbF⁺ + Br + 2 e⁻ (X = F)", "ωB97M-V": 11.29, "PBE0-D3(BJ)": 11.52, "r²SCAN-D4": 11.63, "B2GP-PLYP-D3(BJ)": 11.34, "CCSD(T)": 11.3}, {"member": "e⁻ + SbClBr → SbCl⁺ + Br + 2 e⁻ (X = Cl)", "ωB97M-V": 10.97, "PBE0-D3(BJ)": 11.17, "r²SCAN-D4": 11.25, "B2GP-PLYP-D3(BJ)": 11.02, "CCSD(T)": 10.98}, {"member": "e⁻ + SbBr2 → SbBr⁺ + Br + 2 e⁻ (X = Br)", "ωB97M-V": 10.8, "PBE0-D3(BJ)": 10.98, "r²SCAN-D4": 11.05, "B2GP-PLYP-D3(BJ)": 10.83, "CCSD(T)": 10.8}], "agreement": {"margin": 0.05, "all methods": {"on_each_member's_sign": {"agree": 4, "disagree": 0}, "on_each_pair's_order": {"agree": 6, "disagree": 0}}, "PBE0-D3(BJ) against ωB97M-V": {"on_each_member's_sign": {"agree": 4, "disagree": 0}, "on_each_pair's_order": {"agree": 6, "disagree": 0}, "mean_difference": 0.217, "mean_absolute_difference_as_percent_of_the_mean_size": 2.0, "mean_absolute_difference_in_changes_between_members_as_percent_of_their_mean_size": 16.5}, "r²SCAN-D4 against ωB97M-V": {"on_each_member's_sign": {"agree": 4, "disagree": 0}, "on_each_pair's_order": {"agree": 6, "disagree": 0}, "mean_difference": 0.32, "mean_absolute_difference_as_percent_of_the_mean_size": 2.9, "mean_absolute_difference_in_changes_between_members_as_percent_of_their_mean_size": 32.9}, "B2GP-PLYP-D3(BJ) against ωB97M-V": {"on_each_member's_sign": {"agree": 4, "disagree": 0}, "on_each_pair's_order": {"agree": 6, "disagree": 0}, "mean_difference": 0.0475, "mean_absolute_difference_as_percent_of_the_mean_size": 0.4, "mean_absolute_difference_in_changes_between_members_as_percent_of_their_mean_size": 5.5}, "CCSD(T) against ωB97M-V": {"on_each_member's_sign": {"agree": 4, "disagree": 0}, "on_each_pair's_order": {"agree": 6, "disagree": 0}, "mean_difference": 0.0075, "mean_absolute_difference_as_percent_of_the_mean_size": 0.1, "mean_absolute_difference_in_changes_between_members_as_percent_of_their_mean_size": 1.8}}}, {"quantity": "the threshold at 0 K of dissociative attachment, with the electron on what remains, in eV", "methods_and_checks": ["A threshold is the least energy that an electron has to bring for the parts at rest, with no barrier or resonance calculated, and a negative one means that the step gives out energy. Single points in PySCF, in a triple-zeta basis with diffuse functions (quadruple zeta for CCSD(T)), on ωB97X-D3(BJ) structures, with a shared spin–orbit shift and, unless the value is vertical, zero-point energy. A member may never have been made. Each ion has the lowest form that any start reached. Other isomers weren't searched for, and may lie lower. Thresholds of attachment aren't checked against measurements."], "members": [{"member": "e⁻ + SbHBr → SbH⁻ + Br (X = H)", "ωB97M-V": 1.31, "PBE0-D3(BJ)": 1.45, "r²SCAN-D4": 1.47, "B2GP-PLYP-D3(BJ)": 1.44, "CCSD(T)": 1.31}, {"member": "e⁻ + SbFBr → SbF⁻ + Br (X = F)", "ωB97M-V": 1.41, "PBE0-D3(BJ)": 1.58, "r²SCAN-D4": 1.66, "B2GP-PLYP-D3(BJ)": 1.55, "CCSD(T)": 1.44}, {"member": "e⁻ + SbClBr → SbCl⁻ + Br (X = Cl)", "ωB97M-V": 1.06, "PBE0-D3(BJ)": 1.26, "r²SCAN-D4": 1.32, "B2GP-PLYP-D3(BJ)": 1.21, "CCSD(T)": 1.09}, {"member": "e⁻ + SbBr2 → SbBr⁻ + Br (X = Br)", "ωB97M-V": 0.97, "PBE0-D3(BJ)": 1.18, "r²SCAN-D4": 1.24, "B2GP-PLYP-D3(BJ)": 1.13, "CCSD(T)": 0.99}], "agreement": {"margin": 0.05, "all methods": {"on_each_member's_sign": {"agree": 4, "disagree": 0}, "on_each_pair's_order": {"agree": 6, "disagree": 0}}, "PBE0-D3(BJ) against ωB97M-V": {"on_each_member's_sign": {"agree": 4, "disagree": 0}, "on_each_pair's_order": {"agree": 6, "disagree": 0}, "mean_difference": 0.18, "mean_absolute_difference_as_percent_of_the_mean_size": 15.2, "mean_absolute_difference_in_changes_between_members_as_percent_of_their_mean_size": 15.3}, "r²SCAN-D4 against ωB97M-V": {"on_each_member's_sign": {"agree": 4, "disagree": 0}, "on_each_pair's_order": {"agree": 6, "disagree": 0}, "mean_difference": 0.235, "mean_absolute_difference_as_percent_of_the_mean_size": 19.8, "mean_absolute_difference_in_changes_between_members_as_percent_of_their_mean_size": 21.7}, "B2GP-PLYP-D3(BJ) against ωB97M-V": {"on_each_member's_sign": {"agree": 4, "disagree": 0}, "on_each_pair's_order": {"agree": 6, "disagree": 0}, "mean_difference": 0.145, "mean_absolute_difference_as_percent_of_the_mean_size": 12.2, "mean_absolute_difference_in_changes_between_members_as_percent_of_their_mean_size": 6.4}, "CCSD(T) against ωB97M-V": {"on_each_member's_sign": {"agree": 4, "disagree": 0}, "on_each_pair's_order": {"agree": 6, "disagree": 0}, "mean_difference": 0.02, "mean_absolute_difference_as_percent_of_the_mean_size": 1.7, "mean_absolute_difference_in_changes_between_members_as_percent_of_their_mean_size": 6.4}}}]}